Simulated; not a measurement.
{"formula": "Ca2ScRuO6", "space_group": "P2_1/c", "property": "electronic permittivity and Born charges", "method": {"name": "HSE06 perturbation theory, with the ions held, on the structure from r²SCAN, in its magnetic order", "program": "dft", "known_error": "In our tests of HSE06 on 15 magnetic insulators, beside four in which it gave no value or didn't finish, the electronic permittivity was typically 6% from the measured one, and no crystal's mean error was much over 10%, except in two compounds of Eu, whose values were 20 and 51% too high, but no tested crystal had a moment on a 4d or 5d metal."}, "notes": ["The indices and the reflectance, at normal incidence, hold well below the gap and above the vibrations, and the polarisability is by Clausius and Mossotti's relation. A single permittivity is a mean over directions, and the single index and the reflectance follow from the mean electronic permittivity. The principal indices are listed lowest first, and the birefringence is their spread.", "Tensors have x along a and y in the plane of a and b, and a Born tensor is that of the atom at its site's listed position, with a row for each direction of the field. An element's sites are numbered in the structure's order.", "The structure's stability wasn't tested in HSE06.", "The remaining notes are on the crystal's structure and ground state.", "r²SCAN can choose the wrong magnetic order, or give one to a crystal that really has none."], "caution": "Some of these results are doubtful; see the notes after them.", "values": {"electronic_permittivity": 5.18, "refractive_index": 2.28, "principal_refractive_indices": [2.254, 2.287, 2.288], "birefringence": 0.034, "reflectance_below_the_gap": 0.152, "electronic_polarisability_Å3_per_formula_unit": 16.4, "electronic_permittivity_tensor": [[5.12, 0, -0.06], [0, 5.23, 0], [-0.06, 0, 5.2]], "born_charges_e": [{"site": "Ca", "mean": 2.41, "tensor": [[2.44, -0.13, -0.15], [-0.22, 2.41, 0.11], [0.08, 0.24, 2.38]]}, {"site": "Sc", "mean": 5.22, "tensor": [[5.11, -0.67, 0.96], [0.62, 5.36, 0.04], [-0.86, 0.31, 5.2]]}, {"site": "Ru", "mean": 6.3, "tensor": [[6.28, -0.39, -0.52], [0.19, 6.36, -0.1], [0.29, -0.1, 6.25]]}, {"site": "O1", "mean": -2.72, "tensor": [[-1.89, 0.01, -0.43], [-0.15, -1.63, 0.17], [-0.35, 0.14, -4.64]]}, {"site": "O2", "mean": -2.72, "tensor": [[-3.4, 1.47, 0.18], [1.42, -3.02, -0.13], [0.28, -0.1, -1.73]]}, {"site": "O3", "mean": -2.73, "tensor": [[-2.84, -1.42, 0.18], [-1.49, -3.62, 0.34], [0.27, 0.36, -1.74]]}]}, "structure": {"cell": {"a": 5.436, "b": 5.6, "c": 9.466, "beta": 124.83}, "sites": [["Ca", "4e", 0.2629, 0.0534, 0.7497], ["Sc", "2a", 0, 0, 0], ["Ru", "2d", 0.5, 0, 0.5], ["O", "4e", 0.1656, 0.0298, 0.2589], ["O", "4e", 0.2586, 0.6962, 0.0476], ["O", "4e", 0.358, 0.2127, 0.0504]], "relaxed_in": "r²SCAN", "starting_structure": "a calculated one from the Alexandria database"}, "ground_state": {"method": "r²SCAN", "program": "dft", "energy_above_hull_meV_per_atom": 0, "magnetic_order": "antiferromagnetic"}, "notes_on_the_results": {"notes": ["Where the gap without exact exchange is narrow or closed, as it is here, HSE06's electronic permittivity can be far off.", "The remaining notes are on the crystal's structure and ground state.", "Without a U, the gap in r²SCAN of a compound with moments on an open d shell can be several times too narrow.", "The ground state leaves out spin–orbit coupling, which is strong on Ru, and can change or remove the moments, and with them the order and any gap."]}, "run_times": {"this_property": ["HSE06 single point (20 atoms, 36 k-points, spin-polarised): 64 s on 16 vCPUs (Intel Xeon).", "HSE06 DFPT permittivity and Born charges with their ground state (20 atoms, 36 k-points, further k-points of its own for the field's response, spin-polarised): 8.5 min on 32 vCPUs (AMD EPYC).", "Together these used 4.8 vCPU-hours."]}}